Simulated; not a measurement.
{"formula": "SrCaMg2", "space_group": "P4/mmm", "property": "plasma frequency and Fermi velocity", "method": {"name": "r²SCAN", "program": "The DFT code and BoltzTraP2 26.3.1", "known_error": "In our tests on 28 metals, its plasma frequencies missed the measured ones by 13% in the median and were mostly too high, most of all in the magnets Fe and FeSn, at 1.7 and 2.6 times the measured."}, "notes": ["BoltzTraP2 interpolated the bands from 12972 irreducible k-points. The sums over the Fermi surface are at 300 K, without spin–orbit coupling. The plasma frequency is Drude's, unscreened. All electrons are taken to have one mean free path λ, which isn't calculated. Correlations that make electrons heavier are left out."], "values": {"plasma_frequency_eV": 5.01, "rms_fermi_velocity_1e5_m_per_s": 6.22, "resistivity_times_mean_free_path_1e-16_ohm_m2": 13.1, "lowest_plasma_frequency_eV": 4.97, "highest_plasma_frequency_eV": 5.03, "resistivity_times_mean_free_path_along_best_axis_1e-16_ohm_m2": 13.0, "resistivity_times_mean_free_path_along_worst_axis_1e-16_ohm_m2": 13.1}, "structure": {"cell": {"a": 4.091, "c": 8.158}, "sites": [["Sr", "1a", 0, 0, 0], ["Ca", "1b", 0, 0, 0.5], ["Mg", "2h", 0.5, 0.5, 0.2732]], "relaxed_in": "r²SCAN", "starting_structure": "a calculated one from the Alexandria database"}, "ground_state": {"method": "r²SCAN", "program": "dft", "energy_above_hull_meV_per_atom": 38, "magnetic_order": "none"}, "notes_on_the_results": {"notes": ["The plasma frequency is 5.03 eV in the ab plane and 4.97 along c, with a root mean square of 5.01. On their own k-mesh, these sums have 0.85 states per eV and atom at the Fermi level.", "The resistivity times λ is 13.1 × 10⁻¹⁶ Ω m² in the ab plane and 13.0 along c, with a harmonic mean of 13.1.", "The remaining notes are on the crystal's structure and ground state.", "The crystal's relaxation began in space group Pmmm with 4 atoms in the primitive cell, and ended within 0.03 Å of the higher symmetry of space group P4/mmm."]}, "run_times": {"this_property": ["r²SCAN single point with band energies, 7 runs (4 atoms, 320 k-points): from 9 s (bands at 107 k-points) to 18 s (bands at 320 k-points) on 4 vCPUs (AMD EPYC), summing to 90 s.", "r²SCAN single point with band energies, 7 runs (4 atoms, 320 k-points): from 8 s (bands at 661 k-points) to 22 s (bands at 4,324 k-points) on 16 vCPUs (AMD EPYC), summing to 1.8 min.", "BoltzTraP2, band interpolation and Boltzmann transport, 4 runs (4 atoms, 5 bands): from 10 s (107 irreducible k-points) to 22 s (1,728 irreducible k-points) on 4 vCPUs (Intel Xeon), summing to 59 s.", "BoltzTraP2, band interpolation and Boltzmann transport, 2 runs (4 atoms, 5 bands): 2.0 min (4,649 irreducible k-points) and 12 min (12,972 irreducible k-points) on 32 vCPUs (AMD EPYC).", "Together these used 8.3 vCPU-hours."]}}